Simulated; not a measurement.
{"material": "amorphous SiO₂/largely crystalline HfO₂ with an oxide layer of 75% Ca and 25% La", "family": "dipole layers between amorphous silica and largely crystalline hafnia", "design": {"dopant": "La", "codopant": "Ca", "share": 75}, "added_cations_1e14_per_cm2": {"Ca": 5.44, "La": 1.81}, "method": "Learned potentials made this structure. NEP89 quenched the two films, and PET-MAD relaxed them, and then, with every mass set to 25 u, melted the middle of the stack at 5000 K, held it at 3200 K for 4.5 ps, cooled it to 1400 K in 9 ps and then to 100 K, and relaxed it. r²SCAN at 500 eV (PAW, Γ point, dipole correction) then relaxed it for up to 12 steps, towards 0.12 eV/Å. Atoms tagged 0 stayed where the potentials put them, and those tagged 2 moved as one body. The undoped stacks' and crystalline oxides' values were calculated beforehand in the DFT code, with the same PAW files. A threshold shift is the vacuum step of a blank, which is the same stack with a layer of HfO₂, less this stack's.", "check_against_measurements": "This method missed its check: for six elements, differences between mean shifts were 0.32 V off, where 0.25 was allowed and predicting no change gives 0.44. That supports a large change's direction, and not its size. The other quantities are unchecked. No measured shift was compared for Ca.", "limits": "There is no silicon channel, gate metal or fixed charge, and the layer was put at the interface by hand. The potentials have no explicit long-range electrostatics. PET-MAD's energies favour large dipoles more than r²SCAN's do, so it probably exaggerates differences between layers. The slab's free faces can set its gap. The melt's height is fixed by an assumed volume for each oxide, which the added thickness mostly repeats.", "note": "This is one small glass. Its step scatters from glass to glass by 0.6 to 1.2 V, depending on the layer, so only the mean of many is a prediction. A state's shares are as the DFT code divides it among the atoms, and another division would give other shares.", "zero_of_the_shifts": "The blank only adds HfO₂ to HfO₂, which should shift nothing, yet its vacuum step lies 0.26 ± 0.05 V from that of the stack with no layer, for an unknown cause. So the zero of these shifts is unsure by about that much, and those from the blank were mostly more negative than the measured ones.", "threshold_shift_of_all_cells_V": {"mean": -0.811, "standard_error": 0.077, "cells": 128, "mean_from_the_stack_with_no_layer": -0.547}, "r2SCAN": {"vacuum_step_hafnia_less_silica_eV": -3.076, "slab_gap_eV": 2.637, "highest_filled_state_shares": {"Si": 0.03, "O": 0.95, "Hf": 0.0, "La": 0.0, "Ca": 0.02}, "lowest_empty_state_shares": {"Si": 0.0, "O": 0.4, "Hf": 0.6, "La": 0.0, "Ca": 0.0}, "threshold_shift_V": 1.568, "largest_force_left_eV_per_angstrom": 0.068, "dopants": {"Ca": {"effective_coordination_number": 4.51, "oxygen_bond_angstrom": 2.33, "share_of_its_oxygens_on_Si": 0.65, "share_of_its_oxygens_on_Hf": 0.43}, "La": {"effective_coordination_number": 5.12, "oxygen_bond_angstrom": 2.407, "share_of_its_oxygens_on_Si": 0.73, "share_of_its_oxygens_on_Hf": 0.27}}, "Si_O_Si_bridges": 40, "oxygens_on_one_Si": 16, "O_O_bonds": 0}, "structure_from_the_learned_potentials": {"cell_angstrom": [10.5, 10.5, 29.0], "elements": "Si O O O O O O Si O Si O O Si O Si Si O O O O O O O Si O Si Si Si O Si O O Si O Si O O O Si Si O O O O O O Si Si O O O O O O Si Si O O O O O Si Si O O O O Si O Si O Si O Hf Hf O Hf Hf Hf O O Hf Hf O O Hf Hf O Hf O O O O O O O Hf O Hf Hf O O O Hf O O O O O O Hf O O Hf O O O Hf O O O Hf O O O Hf O Hf O O O O O O O Hf Hf O Hf Hf O O O O La Ca O O Ca O Ca O Ca O Ca O Ca O O La O", "tags": "00010101010100010110011010101001110000010110100111100011001011001011111012222121222122121121212221111221221122111111122222211221112121211221211111111111111111111", "positions_angstrom": [[4.192, 7.309, 6.335], [10.113, 2.678, 7.011], [5.676, 0.878, 5.213], [4.485, 5.122, 12.162], [7.445, 2.252, 6.719], [5.214, 8.264, 10.459], [2.158, 2.069, 6.49], [3.092, 1.018, 12.157], [2.629, 6.923, 6.108], [5.708, 8.13, 15.695], [1.363, 6.406, 8.436], [10.333, 5.967, 10.625], [7.486, 5.762, 8.67], [6.693, 7.176, 8.557], [5.198, 10.013, 6.032], [8.095, 0.358, 9.778], [8.448, 8.192, 6.469], [7.768, 5.378, 10.213], [8.54, 6.951, 12.317], [10.499, 6.681, 6.068], [5.989, 3.708, 5.345], [3.801, 3.474, 10.051], [1.376, 8.107, 10.51], [3.377, 1.341, 7.286], [0.468, 9.921, 12.364], [1.363, 6.176, 6.808], [9.609, 0.306, 12.605], [5.959, 2.256, 6.096], [2.974, 9.96, 11.689], [1.162, 3.162, 7.171], [6.44, 9.789, 7.054], [0.497, 9.173, 15.919], [1.244, 6.526, 10.044], [8.869, 0.162, 11.182], [8.837, 1.728, 7.316], [5.156, 6.067, 5.976], [8.263, 9.516, 8.872], [6.666, 4.734, 7.716], [5.213, 7.354, 9.173], [0.755, 5.452, 15.673], [4.788, 8.552, 5.429], [7.124, 2.218, 12.296], [4.801, 5.806, 9.582], [4.737, 2.256, 7.196], [6.557, 0.666, 10.198], [1.644, 3.34, 8.727], [6.424, 5.077, 6.122], [6.137, 0.989, 11.726], [6.314, 10.305, 12.786], [5.326, 9.718, 15.606], [2.688, 1.221, 13.698], [8.926, 6.031, 7.986], [8.643, 1.626, 8.924], [3.774, 10.405, 6.702], [3.935, 4.999, 10.677], [8.903, 5.707, 11.351], [4.245, 7.67, 7.933], [7.83, 5.786, 5.621], [4.615, 1.525, 11.875], [1.404, 4.589, 6.485], [0.506, 4.092, 16.505], [1.738, 8.944, 11.852], [8.938, 6.659, 6.476], [8.978, 0.225, 6.704], [9.73, 1.934, 12.972], [2.813, 1.052, 8.783], [2.408, 5.656, 10.734], [2.603, 2.447, 9.705], [2.097, 1.904, 11.17], [8.395, 3.014, 12.964], [8.979, 4.295, 12.192], [8.029, 9.513, 7.261], [7.505, 1.522, 16.665], [9.532, 1.382, 23.36], [4.285, 9.215, 22.259], [0.786, 7.776, 23.784], [6.034, 1.38, 23.361], [1.053, 2.695, 17.853], [9.532, 6.631, 23.359], [0.871, 1.544, 19.786], [2.534, 8.099, 21.966], [7.782, 9.218, 22.262], [2.534, 6.628, 23.356], [6.038, 4.18, 17.885], [0.78, 5.336, 23.726], [0.784, 3.965, 22.257], [9.307, 5.376, 19.453], [7.778, 5.338, 23.732], [2.356, 0.185, 19.662], [0.758, 9.46, 20.038], [7.785, 2.53, 23.786], [1.114, 1.576, 16.222], [6.034, 2.851, 21.971], [7.849, 1.35, 19.827], [7.785, 7.779, 23.787], [4.283, 7.776, 23.785], [7.782, 3.968, 22.26], [1.88, 7.921, 13.095], [7.93, 8.226, 18.301], [6.186, 0.086, 19.721], [7.893, 9.364, 20.12], [2.534, 2.848, 21.965], [4.282, 2.527, 23.785], [4.081, 8.164, 18.463], [7.779, 0.089, 23.735], [9.522, 0.129, 21.775], [5.635, 1.713, 18.756], [1.719, 5.048, 14.432], [0.786, 2.527, 23.784], [2.529, 0.124, 21.774], [2.632, 5.361, 19.604], [7.736, 4.092, 20.156], [7.48, 6.593, 19.396], [4.355, 2.919, 17.773], [2.72, 4.167, 17.99], [4.284, 4.084, 20.124], [9.786, 5.97, 15.137], [0.784, 9.215, 22.258], [9.532, 8.103, 21.971], [6.029, 0.128, 21.775], [0.78, 0.086, 23.728], [4.284, 3.966, 22.258], [2.53, 5.374, 21.773], [4.573, 7.47, 16.708], [2.884, 1.592, 18.293], [6.034, 6.628, 23.36], [6.028, 5.377, 21.773], [6.007, 5.218, 19.66], [9.441, 9.636, 18.016], [1.357, 6.73, 16.458], [4.284, 0.085, 23.73], [8.705, 4.435, 17.839], [6.035, 8.101, 21.971], [4.214, 9.691, 20.087], [9.521, 5.378, 21.774], [7.68, 2.663, 18.256], [9.642, 0.405, 19.644], [9.533, 2.852, 21.971], [2.534, 1.379, 23.358], [0.806, 8.233, 17.657], [4.283, 5.334, 23.729], [2.223, 7.165, 18.898], [4.534, 6.585, 19.594], [0.708, 4.565, 19.86], [10.188, 7.976, 14.05], [6.417, 8.067, 12.246], [2.538, 9.488, 17.923], [6.02, 9.074, 18.4], [9.588, 0.506, 16.132], [9.755, 7.081, 18.434], [7.869, 5.189, 15.8], [9.643, 1.925, 18.131], [3.477, 6.308, 13.662], [5.593, 7.343, 14.293], [2.92, 0.266, 15.847], [8.969, 10.155, 13.941], [1.238, 2.847, 14.253], [7.232, 7.775, 16.398], [4.417, 2.193, 15.991], [6.225, 1.236, 14.822], [7.934, 3.325, 14.468]]}, "structure_after_r2SCAN": {"cell_angstrom": [10.5, 10.5, 29.0], "elements": "Si O O O O O O Si O Si O O Si O Si Si O O O O O O O Si O Si Si Si O Si O O Si O Si O O O Si Si O O O O O O Si Si O O O O O O Si Si O O O O O Si Si O O O O Si O Si O Si O Hf Hf O Hf Hf Hf O O Hf Hf O O Hf Hf O Hf O O O O O O O Hf O Hf Hf O O O Hf O O O O O O Hf O O Hf O O O Hf O O O Hf O O O Hf O Hf O O O O O O O Hf Hf O Hf Hf O O O O La Ca O O Ca O Ca O Ca O Ca O Ca O O La O", "tags": "00010101010100010110011010101001110000010110100111100011001011001011111012222121222122121121212221111221221122111111122222211221112121211221211111111111111111111", "positions_angstrom": [[4.192, 7.309, 6.335], [10.113, 2.678, 7.011], [5.676, 0.878, 5.213], [4.517, 4.944, 12.122], [7.445, 2.252, 6.719], [5.206, 8.254, 10.461], [2.158, 2.069, 6.49], [3.016, 0.899, 12.027], [2.629, 6.923, 6.108], [5.524, 7.818, 15.505], [1.363, 6.406, 8.436], [10.359, 5.692, 10.618], [7.486, 5.762, 8.67], [6.693, 7.176, 8.557], [5.198, 10.013, 6.032], [8.056, 0.355, 9.735], [8.448, 8.192, 6.469], [7.75, 5.293, 10.19], [8.572, 6.76, 12.276], [10.499, 6.681, 6.068], [5.989, 3.708, 5.345], [3.831, 3.42, 9.99], [1.21, 7.954, 10.543], [3.377, 1.341, 7.286], [0.415, 9.81, 12.315], [1.363, 6.176, 6.808], [9.511, 0.106, 12.566], [5.959, 2.256, 6.096], [2.869, 9.889, 11.45], [1.162, 3.162, 7.171], [6.44, 9.789, 7.054], [0.41, 8.922, 15.793], [1.217, 6.387, 10.039], [8.79, 0.094, 11.144], [8.837, 1.728, 7.316], [5.156, 6.067, 5.976], [8.263, 9.516, 8.872], [6.666, 4.734, 7.716], [5.213, 7.354, 9.173], [0.56, 5.176, 15.499], [4.788, 8.552, 5.429], [7.038, 2.065, 12.186], [4.814, 5.798, 9.58], [4.737, 2.256, 7.196], [6.49, 0.618, 10.066], [1.644, 3.34, 8.727], [6.424, 5.077, 6.122], [6.057, 0.855, 11.594], [6.236, 10.15, 12.635], [5.126, 9.395, 15.422], [2.606, 0.978, 13.572], [8.926, 6.031, 7.986], [8.643, 1.626, 8.924], [3.774, 10.405, 6.702], [3.97, 4.927, 10.635], [8.904, 5.499, 11.32], [4.245, 7.67, 7.933], [7.83, 5.786, 5.621], [4.547, 1.399, 11.802], [1.404, 4.589, 6.485], [0.354, 3.777, 16.282], [1.69, 8.86, 11.788], [8.938, 6.659, 6.476], [8.978, 0.225, 6.704], [9.588, 1.711, 13.048], [2.813, 1.052, 8.783], [2.443, 5.605, 10.744], [2.595, 2.436, 9.683], [2.051, 1.909, 11.143], [8.273, 2.82, 12.931], [8.912, 4.083, 12.165], [8.029, 9.513, 7.261], [7.309, 1.108, 16.455], [9.314, 0.941, 23.119], [4.066, 8.775, 22.018], [0.568, 7.336, 23.542], [5.815, 0.94, 23.12], [0.842, 2.375, 17.666], [9.314, 6.191, 23.118], [0.628, 1.122, 19.613], [2.316, 7.658, 21.726], [7.564, 8.778, 22.021], [2.316, 6.187, 23.115], [5.842, 3.8, 17.656], [0.562, 4.895, 23.485], [0.565, 3.524, 22.016], [9.093, 4.977, 19.199], [7.56, 4.897, 23.492], [2.147, -0.198, 19.441], [0.542, 9.04, 19.78], [7.566, 2.09, 23.545], [0.956, 1.265, 16.061], [5.816, 2.41, 21.73], [7.625, 0.941, 19.584], [7.566, 7.339, 23.546], [4.065, 7.336, 23.544], [7.564, 3.527, 22.019], [1.947, 7.907, 13.071], [7.735, 7.831, 18.107], [5.961, -0.307, 19.479], [7.668, 8.955, 19.902], [2.315, 2.408, 21.724], [4.063, 2.086, 23.544], [3.876, 7.783, 18.224], [7.56, -0.352, 23.494], [9.303, -0.312, 21.534], [5.422, 1.318, 18.524], [1.513, 4.867, 14.222], [0.568, 2.086, 23.543], [2.311, -0.317, 21.533], [2.429, 4.999, 19.364], [7.525, 3.672, 19.92], [7.273, 6.184, 19.184], [4.13, 2.563, 17.595], [2.531, 3.86, 17.748], [4.075, 3.674, 19.894], [9.593, 5.73, 15.016], [0.566, 8.774, 22.017], [9.314, 7.662, 21.73], [5.81, -0.313, 21.534], [0.562, -0.355, 23.487], [4.065, 3.525, 22.017], [2.312, 4.933, 21.532], [4.355, 7.115, 16.456], [2.66, 1.301, 18.204], [5.816, 6.188, 23.118], [5.809, 4.936, 21.532], [5.803, 4.813, 19.425], [9.216, 9.257, 17.791], [1.172, 6.433, 16.315], [4.066, -0.355, 23.489], [8.508, 4.056, 17.598], [5.816, 7.661, 21.73], [4.002, 9.277, 19.874], [9.303, 4.937, 21.533], [7.467, 2.271, 18.011], [9.419, 0.02, 19.415], [9.315, 2.412, 21.73], [2.315, 0.938, 23.117], [0.599, 7.918, 17.515], [4.065, 4.894, 23.488], [2.016, 6.826, 18.739], [4.331, 6.168, 19.313], [0.503, 4.139, 19.602], [10.19, 7.699, 13.891], [6.444, 7.9, 12.18], [2.371, 9.144, 17.717], [5.805, 8.676, 18.186], [9.417, 0.194, 15.926], [9.55, 6.7, 18.235], [7.62, 5.0, 15.595], [9.44, 1.57, 17.93], [3.366, 6.102, 13.516], [5.502, 7.051, 14.098], [2.641, -0.183, 15.581], [8.858, 9.807, 13.808], [1.168, 2.619, 14.133], [7.017, 7.421, 16.234], [4.142, 1.854, 15.827], [5.95, 0.977, 14.64], [7.719, 3.114, 14.401]]}, "run_times": ["melt and quench of 2 cells with the learned potential PET-MAD, 64 runs (161 atoms): 1,942 to 5,912 s each on 4 vCPUs (AMD EPYC, Intel Xeon).", "r²SCAN relaxation, 128 runs (161 atoms): 113 to 760 s each on 16 vCPUs (AMD EPYC, Intel Xeon).", "HSE06 single point, 4 runs (161 atoms): 579 to 783 s each on 16 vCPUs (AMD EPYC, Intel Xeon)."]}